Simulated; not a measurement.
{"film": "amorphous In–Zn oxide (In:Zn = 1:5)", "defect": "one added H", "method": "Plane-wave PAW DFT in VASP 6.6.1, with the potentials In_d, Ga_d_GW, Zn, O and H, at 450 eV, in a periodic amorphous cell of about 72 metal atoms, made self-consistent at the one k-point (¼, ¼, ¼). Each run begins with a rough one in PBEsol, which in a charged cell gives a BRMIX warning, as it starts from neutral atoms. Every run is a single point at a structure that r²SCAN relaxed in our DFT code, in a cell that a learned potential had quenched. A defect's structure is a minimum from a search about one site. It needn't be the lowest there, nor its charge the stable one. The cell has one defect for about 100 O, and a uniform background cancels any charge. Its O are matched to the perfect film's by the least movement, which also names any vacant site, and a distance from the defect is from the nearest of that site and its H. r²SCAN and LAK are meta-GGAs, and HSE06 is a screened hybrid. A shift is a core electron's binding energy, as XPS sees it, less its element's mean in the perfect cell. An initial-state shift has no hole, and is that of the depth of r²SCAN's 1s level, for the metals too. A shift with the hole comes from the cost in total energy of taking an electron from one atom's O 1s, In 3d, Ga 2p or Zn 2p shell and out of the cell, while the valence electrons relax, without spin, and the atoms and the other core electrons are held. That cost less the 1s level's depth is set against its mean over eight O, or two atoms of that metal, drawn at random from the perfect cell, and the difference is added to the initial-state shift. A defect's cell is aligned with the perfect one on the levels of the half of the atoms that lie furthest from the defect. The atoms described are any hydroxyl's O, the nearest metal to any H on metal and, where electrons are trapped, the nearby metal or pair of metals whose spheres gain most s electrons in r²SCAN. Beside an H, those must also match the metals that hold the electrons in our DFT code. If that leaves no O or no metal, the most changed one is added, which is that within 4 Å whose 1s level the defect moves most, up or down. In, Ga and Zn count as bonded to O within 2.65, 2.35 and 2.5 Å, and to H within 2.45, 2.2 and 2.25, and H to O within 1.3.", "film's_making": "The film is modelled by 6 cubic, periodic and stoichiometric cells of 150 atoms, with no surface and no hydrogen of their own. A learned potential cooled each from a melt, at 30 K/ps from 1,900 to 700 K, at no pressure. Most compositions were cooled more slowly, but those like this one then tend to crystallise. 2 more of this film's cells were dropped for beginning to crystallise. r²SCAN relaxed the cells to zero pressure, though a cube keeps a shear stress of about 1 GPa, and aged them: it put a vacancy (neutral, and +2) or a proton at each O, or a hydride beside each metal atom, relaxed, undid that and relaxed again, and kept any form that was over 0.04 eV lower with no O–O or metal–metal bond. A wider search can still find lower ones. A sputtered or ALD film isn't made so, and its structure may differ.", "known_errors": "An initial-state shift can have the wrong sign beside a defect: in our first 450 or so defects, r²SCAN's hole added 0.4 to 1.0 eV at a hydroxyl, and took 0.3 to 1.0 eV from a metal with trapped electrons, 0.2 ± 0.1 from a hydride's metal and 0.1 ± 0.2 from an O beside a vacancy. Beside a charged defect that was alone, with no free carriers, the shifts would be roughly 0.2 eV higher for each positive charge and lower for each negative one, which can be 100% of them, and that isn't added. The few drawn atoms leave the zero of the shifts with a hole unsure by about 0.04 eV, or 8% of a shift of 0.5 eV. In five defects' cells, a cutoff of 600 eV or four k-points moved r²SCAN's shifts by at most 0.01 eV, or 2% of their mean size. Between gases, such shifts were within about 5% of those of PySCF with all electrons, though each metal had only two or three gases. No larger cell was tried, and no second code has repeated a film.", "lab_check": "Against hydroxyls' measured O 1s shifts in eight crystalline hydroxides and oxyhydroxides, r²SCAN's were 14% (0.16 eV) off on average, mostly too small, which passes our bar of 25%. LAK's and HSE06's were 12% off. In amorphous InGaZnO₄, ZnGa₂O₄ and ZnAl₂O₄, seven separations of O 1s from a metal's line, less the same in that metal's own oxide, were 92% (0.23 eV) off in r²SCAN, which misses that bar, though the sources themselves scatter by 0.1 to 0.3 eV. The shifts of metal–metal bonds in GaSe and InSe had the right sign and were 33% too small, but are too few for a test. No shift at a vacancy or a hydride was checked.", "series": "XPS shifts: added H atoms in amorphous In–Zn oxide (In:Zn = 1:5)", "cell": {"name": "cell 4, site 79", "atoms_with_no_defect": "In12 Zn60 O78", "side_Å": 12.29, "film's_density_g/cm³": 5.92}, "charge": "+1", "hydrogen_is": "a hydroxyl", "atoms_within_4_Å_of_the_defect_or_described_below,_by_their_numbers_in_this_cell,_xyz_in_Å": "H 150: 0.00 0.00 0.00; O 110: -0.69 0.63 -0.37; O 85: 1.29 -0.84 0.30; Zn 16: 1.76 1.00 0.97; Zn 62: -2.09 -0.75 -0.54; Zn 61: 0.51 1.51 -1.80; Zn 30: -1.16 1.98 1.05; Zn 25: 1.54 -1.29 -1.62; Zn 64: 0.47 -2.13 1.53; O 123: -1.51 -2.03 0.86; O 118: 0.54 2.03 2.08; O 79: 2.10 2.04 -0.66; O 74: -0.08 -0.86 2.96; O 106: 1.05 -0.02 -3.03; O 99: -2.47 1.18 2.30; In 11: -2.20 -0.93 2.67; Zn 42: 3.30 -1.32 0.47; O 125: -2.73 -1.14 -2.29; O 116: -0.55 2.77 -2.68; O 124: 1.19 -3.23 -1.82; O 93: -3.92 -0.19 0.04; O 109: 3.73 0.58 1.09; O 87: 3.54 -1.02 -1.45", "atoms": [{"line": "O 1s of atom 110", "is": "a hydroxyl's O", "neighbours_(and_how_many_O_each_metal_has)": "Zn at 1.97 Å (4 O), Zn at 2.01 Å (4 O), Zn at 2.06 Å (4 O); H at 1.006 Å", "from_the_defect_Å": 1.01, "in_the_perfect_film": "Zn at 1.91 Å (4 O), Zn at 1.94 Å (4 O), Zn at 1.95 Å (4 O), Zn at 2.11 Å (4 O)", "moved_from_there_Å": 0.19, "initial-state_shift_in_r²SCAN_eV": 1.01, "of_which_the_change_from_the_perfect_film_eV": 1.2, "shift_with_the_hole_eV": {"r²SCAN": 1.68, "LAK": 1.81, "HSE06": 1.72}}, {"line": "Zn 2p of atom 42", "is": "the most changed metal within 4 Å", "neighbours": "O at 1.87, 1.96, 2.04, 2.07 and 2.45 Å; nearest metal Zn at 2.74 Å", "from_the_defect_Å": 3.59, "in_the_perfect_film": "O at 1.89, 1.99, 2.00, 2.02 and 2.46 Å; nearest metal Zn at 2.76 Å", "moved_from_there_Å": 0.02, "initial-state_shift_in_r²SCAN_eV": -0.02, "of_which_the_change_from_the_perfect_film_eV": 0.35, "shift_with_the_hole_eV": {"r²SCAN": 0.04, "LAK": 0.02, "HSE06": 0.02}}], "other_atoms_within_4_Å": {"columns": "the atom (and its neighbours), its distance from the defect in Å, its initial-state shift in r²SCAN, and the change in that from the perfect film, in eV", "rows": ["O 85 (Zn4) 1.57 0.17 0.34", "Zn 16 (4 O) 2.25 0.37 0.29", "Zn 62 (4 O) 2.28 0.15 0.18", "Zn 61 (4 O) 2.40 0.16 0.03", "Zn 30 (4 O) 2.52 0.18 0.04", "Zn 25 (4 O) 2.58 0.32 0.13", "Zn 64 (4 O) 2.66 -0.07 -0.04", "O 123 (In2Zn2) 2.68 0.44 0.05", "O 118 (In2Zn2) 2.96 0.39 0.10", "O 79 (InZn3) 3.00 0.22 0.23", "O 74 (In2Zn2) 3.08 -0.23 -0.01", "O 106 (Zn4) 3.21 0.44 -0.11", "O 99 (InZn3) 3.58 0.46 -0.15", "In 11 (5 O) 3.58 0.07 -0.08", "O 125 (In2Zn2) 3.74 -0.07 -0.02", "O 116 (Zn3, was Zn4) 3.89 -0.31 -0.67", "O 124 (InZn3) 3.89 0.27 0.13", "O 93 (InZn3) 3.93 0.03 0.10", "O 109 (Zn5, was Zn4) 3.93 0.13 0.32", "O 87 (Zn4) 3.96 0.11 0.25"]}, "initial-state_shifts_in_r²SCAN_of_the_cell's_77_O_other_than_a_hydroxyl's": {"mean_change_from_the_perfect_film_of_the_13_within_4_Å_eV": 0.04, "greatest_eV": {"here": 0.78, "at_the_same_sites_in_the_perfect_film": 0.67}, "number_over_+0.8_eV": {"here": 0, "at_the_same_sites_in_the_perfect_film": 0}}, "rough_addition_to_the_shifts_beside_the_defect_if_it_were_alone,_with_no_background_or_free_carriers,_as_a_point_charge_in_the_film's_calculated_static_permittivity_eV": 0.23, "mean_seconds_for_one_hole_on_16_vCPUs,_with_the_last_two_starting_from_r²SCAN's_orbitals": {"the start in PBEsol": 190, "r²SCAN": 283, "LAK": 326, "HSE06": 2277}, "run_times": ["r²SCAN ground state, with core levels and field gradients, in VASP, 2 runs (150 to 151 atoms): 481 to 530 s each on 16 vCPUs (AMD EPYC).", "single points with a core hole in r²SCAN, then LAK, then HSE06, in VASP, 2 runs (151 atoms): 2,595 to 3,563 s each on 16 vCPUs (AMD EPYC).", "LAK ground state, with core levels and field gradients, in VASP (151 atoms): 446 s on 16 vCPUs (Intel Xeon).", "HSE06 ground state, with core levels and field gradients, in VASP (151 atoms): 2,726 s on 16 vCPUs (AMD EPYC)."]}